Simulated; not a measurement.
{"formula": "GaVF3", "space_group": "Pm-3m", "property": "band gap", "method": {"name": "HSE06, without phonons or spin–orbit coupling", "program": "dft", "known_error": "In our tests on 44 magnetic insulators of 3d metals, HSE06 missed the measured gap, mostly an edge of absorption, by 0.7 eV on average, and was usually too wide."}, "notes": ["Whether the gap is direct is judged in the zone of the magnetic cell, which is twice as large as the crystal's primitive cell and folds its bands.", "HSE06 can hold up moments and open a false gap in a compound that is really a metal, as many with one d electron or a mixed valence are.", "The remaining notes are on the crystal's structure and ground state.", "r²SCAN+U can choose the wrong magnetic order, or give one to a crystal that really has none."], "structure": {"cell": {"a": 4.129}, "sites": [["Ga", "1a", 0, 0, 0], ["V", "1b", 0.5, 0.5, 0.5], ["F", "3c", 0, 0.5, 0.5]], "relaxed_in": "r²SCAN+U (U = 1 eV on V)", "starting_structure": "a calculated one from the Alexandria database"}, "values": {"band_gap_eV": 1.82, "gap_type": "direct", "least_direct_gap_eV": 1.82, "sizes_of_the_largest_moments_within_atomic_spheres_μB": {"V": 2.25}}, "ground_state": {"method": "r²SCAN+U", "program": "dft", "energy_above_hull_meV_per_atom": 194, "band_gap_eV": 0.87, "magnetic_order": "antiferromagnetic"}, "run_times": {"this_property": ["HSE06 single point (10 atoms, 4×4×4 k-mesh, spin-polarised): 8 s on 16 vCPUs (AMD EPYC)."]}}